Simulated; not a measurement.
{"molecule": "Al(NMe2)", "what": "How (dimethylamido)aluminium ionises, takes up an electron and breaks into ions, in the gas", "formula": "C2H6AlN", "ligands": {"NMe2": "dimethylamido"}, "about": "Each species is calculated as one molecule in vacuum, in its lowest form found. Molecules are chosen to fill series, and some have never been made.", "series": ["The ions of M(NMe2), in the gas", "The ions of AlX, in the gas", "The ions of AlHₙ(NMe2), in the gas", "The ions of AlMeₙ(NMe2), in the gas", "The ions of AlClₙ(NMe2), in the gas", "The ions of Al(NMe2)ₙ, in the gas", "Ions by the loss of NMe2 from M(NMe2), in the gas", "Ions by the loss of X from AlX, in the gas", "Ions by the loss of NMe2 from AlHₙ(NMe2), in the gas", "Ions by the loss of NMe2 from AlMeₙ(NMe2), in the gas", "Ions by the loss of NMe2 from AlClₙ(NMe2), in the gas", "Ions by the loss of NMe2 from Al(NMe2)ₙ, in the gas"], "method": {"program": "PySCF 2.15.1, with density fitting. Our own code converges most of its orbitals, by direct minimisation, moves the atoms, and does some of its sums in a faster order.", "structures": "Relaxed in ωB97X-D3(BJ) and def2-TZVP (def2-SVP on C and H past 12 atoms), with core potentials beyond Kr, and with diffuse s and p functions for an anion. Differences of its forces gave the harmonic vibrations. Hirshfeld's charges and spins rest on spherical, spin-restricted Hartree–Fock atoms in their ground configurations, with fractional fillings.", "search": "A neutral's shapes, conformers and spins were searched with the learned potential OrbMol-v2, and then with DFT. Each ion was relaxed in its likely spins, first in def2-SVP, from the neutral's structure, from forms that the potential proposed and, with up to 8 atoms, from stretched and bent ones. NMe2⁺ also started with a hydrogen moved on to the radical's N, O or S. An ion is given in the lowest form that any start reached, even if its bonds changed. Other isomers weren't searched for, and may lie lower.", "energies": "Differences of single points on those structures, with all electrons and scalar relativity (X2C), in x2c-TZVPPall with diffuse s, p and d functions (on H, x2c-TZVPall with a diffuse s). Each electronic state is the lowest found in ωB97X-D3(BJ), and the other methods start from it. Open shells are unrestricted, and so is a singlet where that was found to lower it. The main method is ωB97M-V, whose VV10 term is added after convergence, and B2GP-PLYP is a double hybrid. Each species has the spin that is lowest in ωB97M-V, unless all three other functionals put another lower. PBE0, and r²SCAN more so, tend to spread a hole or an extra electron too widely, which makes such ions too stable. An anion counts only if it holds its electron, in ωB97M-V and at its own structure, since the energy of one that doesn't depends on the basis.", "CCSD(T)": "On BHandHLYP's determinant of the same state, in x2c-QZVPPall with diffuse s to f functions (on H, x2c-TZVPPall with diffuse s and p). The empty orbitals are cut to the natural ones with fillings over about 10⁻⁴, and MP2 adds the rest. The valence is correlated, with the outer core of groups 1 to 12 and the filled d shell of groups 13 and 14. It isn't extrapolated to a complete basis.", "shared_terms": "Every method's value includes the same spin–orbit shift, from two-component X2C with Boettger's screening, in a split-valence basis, with 30% exact and 70% non-collinear Slater exchange, whose spin part is scaled where a transition metal's spin would otherwise change. In tests that scaling itself lowered a state by up to 0.14 eV (2% of an ionisation energy), and which states had it isn't recorded. The shift can also miss much of a degenerate level's lowering, which matters most in small radicals of heavy metals. Adiabatic values and thresholds are for 0 K, with the same unscaled zero-point energies. Vertical ones have none. An affinity is positive where the anion lies below the neutral.", "neutrals_whose_search_was_refined_in_PBE0-D3(BJ)_in_dft": ["Al(NMe2)", "NMe2"]}, "checks_against_measurements": ["On 58 measured vertical ionisation energies of main-group molecules (all closed-shell, and mostly halides, hydrides and organics), ωB97M-V is off by a mean of 0.14 eV (1.3%), which passes the limit of 3% that was set beforehand, as do its trends. Its mean signed error is -0.7%, and its largest is 0.64 eV. Its differences between related molecules are 8% off, and 123 of the 123 that are clearly not zero have the right sign. The other methods' mean errors are PBE0-D3(BJ) 2.6% on 58, r²SCAN-D4 3.9% on 58, B2GP-PLYP-D3(BJ) 1.5% on 58, CCSD(T) 0.8% on 57.", "On 34 measured adiabatic ionisation energies of main-group molecules (mostly small hydrides, halides and alkyls, and none of Ga, In, Sn or Zn), ωB97M-V is off by a mean of 0.16 eV (1.6%), which passes the limit of 3% that was set beforehand, as do its trends. It had no case like this one, so this counts as unchecked.", "On 16 measured thresholds of dissociative ionisation (of halomethanes, three hydrides and three carbonyls), ωB97M-V is off by a mean of 0.25 eV (2.1%), which passes the limit of 3% that was set beforehand, as do its trends. It had no case like this one, so this counts as unchecked.", "Vertical affinities and the other thresholds have no check of their own."], "check_of_the_search": "120 of these molecules, of up to 25 atoms, were drawn at random and calculated again from other starts, with twice the search. Of 63 main-group ones, 59 kept their ionisation energies and adiabatic affinity within 0.05 eV (about 0.5% of an ionisation energy), and in 1 a value changed by over 0.2 eV or only one search found the ion. Of 57 with a transition metal, 54 kept their ionisation energies and adiabatic affinity within 0.05 eV (about 0.5% of an ionisation energy), and in none a value changed by over 0.2 eV or only one search found the ion.", "check_in_a_second_code": "Psi4 1.11 repeated ωB97M-V's single points for 56 small molecules drawn at random, from its own first guess and with no search for the electronic state. Of 99 adiabatic ionisation energies and affinities, 88 agree within 0.02 eV (about 0.2% of an ionisation energy, or 1% of an affinity), and 9 differ by over 0.1 eV. In 8 of those Psi4's total energies are the higher, as they would be if it stopped in a higher state. The median difference is 0.3 meV. ", "ionisation": {"vertical_ionisation_energy": {"eV": {"ωB97M-V": 8.29, "PBE0-D3(BJ)": 8.13, "r²SCAN-D4": 8.01, "B2GP-PLYP-D3(BJ)": 8.13, "CCSD(T)": 8.28}, "agreement": "They agree on its sign, and span 0.28 eV (3% of ωB97M-V's).", "of_which_eV": {"spin–orbit": 0.0}}, "adiabatic_ionisation_energy": {"eV": {"ωB97M-V": 7.71, "PBE0-D3(BJ)": 7.7, "r²SCAN-D4": 7.7, "B2GP-PLYP-D3(BJ)": 7.79, "CCSD(T)": 7.91}, "agreement": "They agree on its sign, and span 0.21 eV (3% of ωB97M-V's).", "of_which_eV": {"zero-point": -0.07, "spin–orbit": 0.0}}, "the_ion's_relaxation_from_the_neutral's_structure_in_ωB97M-V_eV": -0.52, "the_orbital_that_is_emptied_in_ωB97M-V": {"percent_on": {"Al 3s": 57, "Al 3p": 19, "N 2p": 11, "N 2s": 4}, "rms_radius_Å": 1.7, "without_that_electron_it_is_a": "doublet"}}, "attachment": {"notes": ["At the neutral's structure, Al(NMe2)⁻ isn't bound in these calculations, so no vertical affinity is given.", "The lowest form found of Al(NMe2)⁻ doesn't hold its electron in ωB97M-V."]}, "breaking": {"a_threshold_is": "The least energy that an electron has to bring, for two parts at rest in their lowest forms. An ion can appear later than that, since no barrier or rate of breaking is calculated, and attachment happens only at the molecule's resonances, which aren't calculated either. A negative threshold means that the step gives out energy. To break a bond into neutrals or an ion pair, an electron usually has to excite the molecule first, which can take several eV more than the energy given. Only the breaks that are listed were calculated, and another, such as one within a ligand or the loss of H2 or HX, may need less.", "breaks": [{"parts": [{"species": "Al", "name": "aluminium atom", "spins": {"Al": "doublet", "Al⁺": "singlet", "Al⁻": "triplet"}, "in_ωB97M-V_eV": {"adiabatic ionisation energy": 5.66, "adiabatic electron affinity": 0.32}}, {"species": "NMe2", "name": "dimethylaminyl radical", "spins": {"NMe2": "doublet", "NMe2⁺": "singlet", "NMe2⁻": "singlet"}, "in_ωB97M-V_eV": {"adiabatic ionisation energy, to NMe2⁺ (rearranged)": 5.76, "adiabatic electron affinity": 0.47}, "notes": ["NMe2⁺ has 1 stretched or broken C–H bond (1.97 Å) and 1 new N–H contact at a bonding distance (1.02 Å).", "In the search's def2-SVP, the lowest form with the neutral's bonds is a triplet 3.2 eV higher, which may not be a minimum."]}], "thresholds": [{"bond dissociation energy at 0 K": "Al(NMe2) → Al + NMe2", "eV": {"ωB97M-V": 3.8, "PBE0-D3(BJ)": 3.6, "r²SCAN-D4": 3.53, "B2GP-PLYP-D3(BJ)": 3.78, "CCSD(T)": 3.81}, "agreement": "They agree on its sign, and span 0.28 eV (7% of ωB97M-V's).", "of_which_eV": {"zero-point": -0.11, "spin–orbit": -0.01}}, {"dissociative ionisation": "e⁻ + Al(NMe2) → Al⁺ + NMe2 + 2 e⁻", "eV": {"ωB97M-V": 9.46, "PBE0-D3(BJ)": 9.68, "r²SCAN-D4": 9.69, "B2GP-PLYP-D3(BJ)": 9.66, "CCSD(T)": 9.77}, "agreement": "They agree on its sign, and span 0.31 eV (3% of ωB97M-V's).", "of_which_eV": {"zero-point": -0.11, "spin–orbit": 0.0}, "dissociation_energy_of_Al(NMe2)⁺_into_these_in_ωB97M-V_eV": 1.75}, {"dissociative ionisation": "e⁻ + Al(NMe2) → Al + NMe2⁺ (rearranged) + 2 e⁻", "eV": {"ωB97M-V": 9.56, "PBE0-D3(BJ)": 9.49, "r²SCAN-D4": 9.52, "B2GP-PLYP-D3(BJ)": 9.51, "CCSD(T)": 9.54}, "agreement": "They agree on its sign, and span 0.07 eV (1% of ωB97M-V's).", "of_which_eV": {"zero-point": 0.04, "spin–orbit": -0.01}, "dissociation_energy_of_Al(NMe2)⁺_into_these_in_ωB97M-V_eV": 1.85}, {"dissociative attachment": "e⁻ + Al(NMe2) → Al⁻ + NMe2", "eV": {"ωB97M-V": 3.48, "PBE0-D3(BJ)": 3.09, "r²SCAN-D4": 2.95, "B2GP-PLYP-D3(BJ)": 3.47, "CCSD(T)": 3.37}, "agreement": "They agree on its sign, and span 0.53 eV (15% of ωB97M-V's).", "of_which_eV": {"zero-point": -0.11, "spin–orbit": 0.0}}, {"dissociative attachment": "e⁻ + Al(NMe2) → Al + NMe2⁻", "eV": {"ωB97M-V": 3.34, "PBE0-D3(BJ)": 3.2, "r²SCAN-D4": 3.13, "B2GP-PLYP-D3(BJ)": 3.31, "CCSD(T)": 3.3}, "agreement": "They agree on its sign, and span 0.21 eV (6% of ωB97M-V's).", "of_which_eV": {"zero-point": -0.19, "spin–orbit": -0.01}}, {"ion pair": "e⁻ + Al(NMe2) → Al⁺ + NMe2⁻ + e⁻", "eV": {"ωB97M-V": 8.99, "PBE0-D3(BJ)": 9.29, "r²SCAN-D4": 9.29, "B2GP-PLYP-D3(BJ)": 9.19, "CCSD(T)": 9.26}, "agreement": "They agree on its sign, and span 0.30 eV (3% of ωB97M-V's).", "of_which_eV": {"zero-point": -0.19, "spin–orbit": 0.0}}]}], "notes": ["In ωB97M-V the lowest dissociative ionisation here is e⁻ + Al(NMe2) → Al⁺ + NMe2 + 2 e⁻, at 9.46 eV. Another is lower in PBE0-D3(BJ), r²SCAN-D4, B2GP-PLYP-D3(BJ) and CCSD(T).", "In ωB97M-V the lowest dissociative attachment here is e⁻ + Al(NMe2) → Al + NMe2⁻, at 3.34 eV. Another is lower in PBE0-D3(BJ) and r²SCAN-D4."]}, "structures": [{"species": "Al(NMe2)", "spin": "singlet", "in_ωB97X-D3(BJ)": {"parts": [{"part": "Al", "count": 1, "Hirshfeld_charge_e": 0.21}, {"part": "NMe2", "count": 1, "distances_Å": {"Al–N": 1.799}, "Hirshfeld_charge_e": -0.21}], "zero_point_energy_eV": 2.231, "atoms_Å": "Al 0.000 0.000 0.000; C 2.435 0.819 -1.275; N 1.029 0.490 -1.393; C 0.539 0.596 -2.753; H 3.062 0.150 -1.879; H 2.641 1.850 -1.597; H 2.763 0.728 -0.233; H -0.526 0.340 -2.798; H 1.072 -0.084 -3.432; H 0.651 1.616 -3.148"}}, {"species": "Al(NMe2)⁺", "spin": "doublet", "⟨S²⟩_in_ωB97M-V": 0.75, "starts_relaxed": {"by the learned potential": 10, "by DFT": 2}, "in_ωB97X-D3(BJ)": {"parts": [{"part": "Al", "count": 1, "Hirshfeld_charge_e": 0.56, "Hirshfeld_spin": 0.04}, {"part": "NMe2", "count": 1, "distances_Å": {"Al–N": 2.068}, "Hirshfeld_charge_e": 0.44, "Hirshfeld_spin": 0.96}], "zero_point_energy_eV": 2.163, "atoms_Å": "Al 0.000 0.000 0.000; C 2.562 0.931 -1.433; N 1.173 0.595 -1.596; C 0.643 0.695 -2.929; H 3.177 0.335 -2.119; H 2.716 1.985 -1.698; H 2.888 0.766 -0.405; H -0.426 0.474 -2.943; H 1.169 -0.010 -3.586; H 0.820 1.700 -3.330"}}], "run_times": ["ωB97X-D3(BJ) relaxations of a neutral species, with its vibrations, and its single points in four functionals and with spin–orbit coupling, and its ions at that structure, its Hartree–Fock orbitals and its dipole in small fields, in PySCF, 3 runs (1 to 10 atoms): 32 to 510 s each on 4 vCPUs (AMD EPYC).", "CCSD(T) in a quadruple-zeta basis, in PySCF, 2 runs (10 atoms): 125 to 142 s each on 8 vCPUs (AMD EPYC).", "search over the ions' shapes, conformers and spins, with the learned potential OrbMol-v2, 2 runs (9 to 10 atoms): 17 to 78 s each on 4 vCPUs (AMD EPYC).", "ωB97X-D3(BJ) relaxations of a cation, with its vibrations, and its single points in four functionals and with spin–orbit coupling, in PySCF, 3 runs (1 to 10 atoms): 9 to 445 s each on 4 vCPUs (AMD EPYC, Intel Xeon).", "ωB97X-D3(BJ) relaxations of an anion, in PySCF (10 atoms): 487 s on 4 vCPUs (AMD EPYC).", "CCSD(T) in a quadruple-zeta basis, in PySCF, 6 runs (1 to 9 atoms): 8 to 250 s each on 4 vCPUs (AMD EPYC, Intel Xeon).", "ωB97X-D3(BJ) relaxations of an anion, with its vibrations, and its single points in four functionals and with spin–orbit coupling, in PySCF, 2 runs (1 to 9 atoms): 21 to 236 s each on 4 vCPUs (AMD EPYC)."]}